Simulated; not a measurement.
{"subject": "Diffusion of one Rh adatom on monolayer 1T-PtSe₂", "series": ["Adatoms on monolayer 1T-PtSe₂, in which the adatom changes", "Rh adatoms on free-standing monolayers, in which the monolayer changes"], "substrate": "The cell has Pt₁₆Se₃₂ and one adatom, in 14.74 × 14.74 Å at 60°, and is 18.2 Å high. The sheet is free-standing, with no atom held, and its unstrained r²SCAN+rVV10 lattice constant is 3.684 Å. The clean slab was relaxed in each semilocal method, also from one random shake, which found nothing lower by over 0.02 eV.", "method": {"r²SCAN+rVV10": "Plane-wave PAW in the DFT code, with a cutoff of 570 eV (the middle of a smooth one), 2 × 2 k-points centred on Γ, Gaussian smearing of 0.01 eV extrapolated to zero, and a dipole correction. Spin is collinear, with a free moment. Each site and saddle is converged to 0.03 eV/Å on DFT's own forces, and each saddle's DFT curvature along its path is negative or nearly zero, unless a doubt says otherwise. Forces had an SCF tolerance of 1e-6 eV an atom, which is looser than the default. Each energy had the default, and the program's search for lower electronic states.", "rev-vdW-DF2": "Converged in the same way at its own lattice constant (+0.9%), with a cutoff of 420 eV. Its points began at r²SCAN+rVV10's, and it had no search of its own for other sites or paths.", "PBEsol": "Converged in the same way at its own lattice constant (+0.4%), with a cutoff of 420 eV. Its points began at r²SCAN+rVV10's, and it had no search of its own for other sites or paths.", "HSE06+D3(BJ)": "Single points on r²SCAN+rVV10's structures, at 420 eV, with the search for lower electronic states. D3 has its published weights, under which its coefficients can jump along a path, so the barriers are HSE06's without it. Only each route's highest saddle was repeated.", "search": "The learned potential PET-MAD-S v1.6.0 and then PET-OMat-S v1.0.0, corrected to this case's 19 r²SCAN+rVV10 points, proposed the structures. From 8 unlike places it found 3 sites and traced 4 paths between sites. Exchange with the surface's atoms isn't covered. Every energy here is DFT's, but which sites a saddle joins, and the stability of each point in other directions, rest on that corrected potential.", "left_out": "The energies have no zero-point or thermal part, and no spin–orbit coupling. The cell is neutral, and the surface has no defects but those named."}, "known_errors": ["Against 87 measured barriers on flat faces, mostly of metals, r²SCAN+rVV10's median error is 26% (0.08 eV), more often too high than too low, which misses our mark of 20%. Between cases that share an adatom or a substrate and differ by over 0.1 eV, it has the right order in 169 of 186 pairs, with a mean error of 47% of the mean difference. The measurements have errors too, and those of different laboratories sometimes differ severalfold. Only 9 of them aren't on metals (Ge(001), Si(001), TiO2(110), graphene), and there the median error is 31% (0.09 eV), or 26% in PBEsol.", "Against 26 measured adsorption energies of metal atoms, nearly all on metals, r²SCAN+rVV10's median error is 26% (0.53 eV; always guessing the measured median gives 15%), and it binds too strongly in 21. That misses our mark of 10%.", "A harder search from other starts, begun on another potential, was made for 10 random cases of this sort. It changed 1 of 8 barriers by over 0.03 eV (+0.03 eV), and 1 more had a value in only one of the searches. Rearranged structures are only met by chance, and it met one over 0.1 eV below the usual search's lowest in none of those cases. In one its lowest site was 0.4 eV (15%) higher.", "In 5 random cases on sheets, a wider cell changed barriers by a mean of 0.01 eV (2% of their mean size) and at most 0.02 eV, and adsorption energies by a mean of 0.03 eV (1% of their mean size) and at most 0.08 eV. In 1 case the larger cell gave no barrier."], "meanings": "An adsorption energy is from the clean slab and the free atom, and is negative where the atom binds. A barrier for hopping is the highest saddle on the lowest route that was found from the adatom's lowest site to a copy of it, less that site's energy. A structure counts as rearranged, and not as a site, if an atom of the slab has left its place, or if the adatom lies over 2 Å below where it would touch the slab from above (by covalent radii).", "doubts": ["Some of these results are doubtful; see the notes after them."], "energies_eV": {"barrier for hopping, in the easiest direction": {"r²SCAN+rVV10": 0.549, "rev-vdW-DF2": 0.601, "PBEsol": 0.56, "HSE06": 0.397}, "adsorption energy": {"r²SCAN+rVV10": -3.007, "rev-vdW-DF2": -3.445, "PBEsol": -3.863, "HSE06+D3(BJ)": -2.517}}, "agreement_between_methods": ["The barrier for hopping spans 0.204 eV among these 4 methods, or 39% of their mean size.", "The adsorption energy spans 1.346 eV among these 4 methods, or 42% of their mean size.", "They agree on the sign of each energy that more than one of them gives."], "rates_per_second": {"about": "At 25, 100, 250 and 400 °C, for crossing one copy of that saddle from the site that its barrier counts from, by transition-state theory with no tunnelling or recrossing. Every method takes r²SCAN+rVV10's prefactors, which treat the adatom alone, on a held slab, as a quantum harmonic oscillator. The prefactors haven't been checked against measurements, and an error of 0.1 eV in a barrier changes a rate 49-fold at 25 °C and 5.6-fold at 400 °C.", "hopping, in the easiest direction": {"prefactor": "4.6e12, 4.6e12, 4.6e12, 4.5e12 (from vibrations of 2.7, 5.0 and 5.3 THz at the site, and 3.8 and 4.1 THz across the saddle)", "r²SCAN+rVV10": "2.4e3, 1.8e5, 2.3e7, 3.5e8", "rev-vdW-DF2": "3.2e2, 3.5e4, 7.4e6, 1.4e8", "PBEsol": "1.6e3, 1.3e5, 1.8e7, 2.9e8", "HSE06": "9.0e5, 2.0e7, 6.8e8, 4.8e9", "fastest_over_slowest": "2.8e3, 5.7e2, 92, 34"}}, "routes_in_r²SCAN+rVV10": {"barrier for hopping, in the easiest direction": "Routes of this height span the whole plane. On the corrected potential one of them has 2 moves, of 2.0 and 2.0 Å, and advances by (3.7, 0.0) Å."}, "sites_and_saddles_in_r²SCAN+rVV10": {"lowest site": {"place": "0.4 Å from the site above Pt", "nearest_neighbours_A": "1 Se at 2.29, 2 Se at 2.52, 1 Pt at 2.61", "height_over_the_clean_slab's_outermost_atom_A": 1.06, "most_displaced_atom_of_the_slab": "Se, by 0.54 Å", "adatom's_Bader_charge_e": 0.16, "adatom's_Hirshfeld_moment_muB": 0.54, "cell's_moment_muB": 1.0, "highest_filled_and_lowest_empty_level_at_the_sampled_k_points_from_the_vacuum_eV": {"r²SCAN+rVV10": [-5.01, -4.84], "HSE06+D3(BJ)": [-5.23, -4.56]}, "atoms_around_the_adatom_A": "Rh 0.00 0.00 0.00; Se 1.89 1.09 -0.72; Se -2.12 0.84 -1.08; Se -0.34 -2.25 -1.08; Pt -0.46 -0.27 -2.56; Pt 3.38 -0.16 -2.30; Pt 1.55 3.01 -2.30; Se 1.55 -1.22 -3.67; Se -0.28 1.96 -3.67"}, "saddle of the hop": {"energy_over_the_lowest_site_eV": 0.549, "place": "0.5 Å from the site above a chalcogen of the lower plane", "nearest_neighbours_A": "2 Se at 2.36, 1 Se at 2.77", "height_over_the_clean_slab's_outermost_atom_A": 1.33, "most_displaced_atom_of_the_slab": "Se, by 0.16 Å", "adatom's_Bader_charge_e": 0.19, "adatom's_Hirshfeld_moment_muB": 0.84, "cell's_moment_muB": 1.0, "highest_filled_and_lowest_empty_level_at_the_sampled_k_points_from_the_vacuum_eV": {"r²SCAN+rVV10": [-5.0, -4.66], "HSE06+D3(BJ)": [-5.2, -4.48]}, "adatom's_rough_share_of_the_motion_along_the_path": 0.87, "atoms_around_the_adatom_A": "Rh 0.00 0.00 0.00; Se -1.39 -1.39 -1.32; Se 0.51 1.90 -1.32; Se 2.12 -1.22 -1.30; Pt -1.41 0.81 -2.58; Pt 2.27 0.84 -2.70; Pt 0.40 -2.39 -2.70; Se -3.27 1.89 -1.28; Se 0.39 -0.23 -3.99"}, "other site 1": {"energy_over_the_lowest_site_eV": 0.347, "place": "the site above a chalcogen of the lower plane", "nearest_neighbours_A": "3 Se at 2.46", "height_over_the_clean_slab's_outermost_atom_A": 1.49, "most_displaced_atom_of_the_slab": "Se, by 0.15 Å", "adatom's_Bader_charge_e": 0.19, "adatom's_Hirshfeld_moment_muB": 0.94, "cell's_moment_muB": 1.5, "atoms_around_the_adatom_A": "Rh 0.00 0.00 0.00; Se 1.72 -0.99 -1.45; Se 0.00 1.99 -1.45; Se -1.72 -0.99 -1.45; Pt 0.00 -2.13 -2.85; Pt -1.84 1.07 -2.85; Pt 1.85 1.07 -2.85; Se 0.00 0.00 -4.19"}}, "clean_surface": {"band_edges_on_a_Γ_centred_3x3_mesh_from_the_vacuum_eV": {"r²SCAN+rVV10": [-5.95, -4.36], "HSE06+D3(BJ)": [-6.08, -4.12]}, "the_same_at_the_k_points_of_the_adatom's_runs,_which_can_miss_the_edges": {"r²SCAN+rVV10": [-5.95, -4.35], "HSE06+D3(BJ)": [-6.08, -4.12]}}, "free_atom": {"moment_muB": {"r²SCAN+rVV10": 3.0, "rev-vdW-DF2": 3.0, "PBEsol": 3.0, "HSE06+D3(BJ)": 3.0}}, "notes_on_the_results": {"doubts": ["In r²SCAN+rVV10 the other site 1 has partly filled or nearly touching levels, so the energy and moment there may depend on the cell and the k-mesh, and no polaron was sought."]}, "run_times": ["r²SCAN+rVV10 scan of a sheet's lattice constant in the DFT code (3 atoms): 21 s on 8 vCPUs (AMD EPYC).", "r²SCAN+rVV10 relaxation of a clean slab (48 atoms): 189 s on 16 vCPUs (AMD EPYC).", "search for sites and paths on the learned potential PET-MAD-S v1.6.0 (49 atoms): 365 s on 8 vCPUs (AMD EPYC).", "r²SCAN+rVV10 single points that steer the search in the DFT code, 4 runs (49 atoms): 16 to 27 s each on one H100.", "search for sites and paths on the learned potential PET-OMat-S v1.0.0, corrected to the DFT points so far, 2 runs (49 atoms): 123 to 152 s each on 8 vCPUs (Intel Xeon).", "r²SCAN+rVV10 points that settle a minimum, and its search for lower states, in the DFT code, 2 runs (49 atoms): 38 to 61 s each on one H100.", "r²SCAN+rVV10 points that settle a saddle, and its search for lower states, in the DFT code (49 atoms): 69 s on one H100.", "r²SCAN+rVV10 single point of a clean slab, with the search for lower states, in the DFT code (48 atoms): 529 s on 16 vCPUs (Intel Xeon).", "r²SCAN+rVV10 states of a free atom in the DFT code (1 atoms): 56 s on 8 vCPUs (AMD EPYC).", "r²SCAN+rVV10 single point of a clean slab, for its band edges, in the DFT code (48 atoms): 19 s on 32 vCPUs (Intel Xeon).", "r²SCAN+rVV10 single points for the adatom's vibrations in the DFT code, 2 runs (49 atoms): 35 to 40 s each on one H100.", "rev-vdW-DF2 scan of a sheet's lattice constant in the DFT code (3 atoms): 20 s on 8 vCPUs (AMD EPYC).", "rev-vdW-DF2 relaxation of a clean slab, 2 runs (48 atoms): 35 to 145 s each on 16 vCPUs (Intel Xeon, Intel Xeon Platinum 8488C).", "rev-vdW-DF2 single point of a clean slab, with the search for lower states, in the DFT code (48 atoms): 95 s on 16 vCPUs (Intel Xeon).", "rev-vdW-DF2 states of a free atom in the DFT code (1 atoms): 26 s on 8 vCPUs (AMD EPYC).", "rev-vdW-DF2 points that settle a minimum, and its search for lower states, in the DFT code (49 atoms): 27 s on one H100.", "rev-vdW-DF2 points that settle a saddle, and its search for lower states, in the DFT code (49 atoms): 34 s on one H100.", "PBEsol scan of a sheet's lattice constant in the DFT code (3 atoms): 13 s on 8 vCPUs (AMD EPYC).", "PBEsol relaxation of a clean slab, 2 runs (48 atoms): 21 to 378 s each on 16 vCPUs (AMD EPYC, Intel Xeon).", "PBEsol single point of a clean slab, with the search for lower states, in the DFT code (48 atoms): 104 s on 16 vCPUs (Intel Xeon).", "PBEsol states of a free atom in the DFT code (1 atoms): 15 s on 8 vCPUs (AMD EPYC).", "PBEsol points that settle a minimum, and its search for lower states, in the DFT code (49 atoms): 50 s on one H100.", "PBEsol points that settle a saddle, and its search for lower states, in the DFT code (49 atoms): 56 s on one H100.", "HSE06+D3(BJ) single point of a clean slab, with the search for lower states, in the DFT code (48 atoms): 36 s on one H100.", "HSE06+D3(BJ) states of a free atom in the DFT code (1 atoms): 34 s on 8 vCPUs (AMD EPYC).", "HSE06+D3(BJ) single point of a clean slab, for its band edges, in the DFT code (48 atoms): 9 s on one H100.", "HSE06+D3(BJ) single points, with the search for lower states, in the DFT code (49 atoms): 93 s on one H100."]}